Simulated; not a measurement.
{"conductor": "Cu (fcc)", "boundary": "Σ9 (111)/(-1-15)[1-10] asymmetric tilt boundary", "disorientation_deg": 38.9, "guest": "S", "series": ["The resistance that guests add to the Σ9 (111)/(-1-15)[1-10] asymmetric tilt boundary of Cu (fcc)", "The resistance that S adds to conductors' grain boundaries"], "method": "Landauer transmission at zero bias between two semi-infinite perfect crystals, from plane-wave PAW DFT in our DFT code, in r²SCAN, PBEsol and LAK (the meta-GGA of Lebeda, Aschebrock and Kümmel), all on one structure. The junction's potential comes from a slab of 158 atoms, with about 15 Å or more of each crystal, k-points that span 38 Å or more, a Gaussian smearing of 0.1 eV and no search for lower electronic states. Each crystal's potential comes from a bulk run of its own. The plane waves fade out smoothly around 450 eV in r²SCAN, 360 eV in PBEsol and 570 eV in LAK. The conductance per area, G, is averaged over the electrons' energies at 300 K, with the atoms at rest, and is summed over 852 inequivalent k-points in r²SCAN, which the program refined. With G₁ and G₂ the perfect crystals' ballistic conductances, the specific resistance is 1/G − (1/G₁ + 1/G₂)/2, a formula that takes the arriving electrons' directions to be randomised. 1 fΩ m² is 10⁻¹⁵ Ω m². Those sizes and methods are of the cell with 3.01 guests per nm². The clean boundary has the same cutoffs, in its own repeat.", "structure_found_by": "The clean boundary is flat, ordered and at 0 K. 11,649 trials on interatomic potentials, ranked by the learned potential PET-MAD, proposed its forms. r²SCAN relaxed the best in a periodic bicrystal, whose boundaries are about 13 Å apart, and this is the lowest that ended soundly, or the simplest that ties with it. It was then set between two perfect crystals at r²SCAN's lattice, which were held at the offset of that bicrystal's grains, and r²SCAN relaxed the 25 Å between them again, in a slab with about 7 Å or more of each. At 1.0 guests per nm², a learned potential proposed the guest's sites, r²SCAN relaxed 9 of them, and the lowest sound one was taken. Each denser cell starts from that site in a smaller repeat, with no new search, so it needn't be the lowest form at its coverage, and whether it would form wasn't calculated. Every cell was relaxed as a bicrystal with guests at one of its two boundaries, whose grains could part and slide, and then between perfect crystals as the clean one was. The guests are an ordered array, and not a random one. The dilute guest had no moment over 0.1 μB, so no cell has spin.", "tests": "On 15 ordered grain boundaries in 11 conductors, 25 Å of each crystal in the slab changed the resistance by at most 0.5%. Relaxing a region about 10 Å thicker around each of those boundaries changed its resistance by at most 2%. As a second code, SIESTA with TBtrans repeated 200 of our smaller ordered boundaries in PBEsol, on the same structures and by the same formula. Of those, 95 had a guest, and 183 were drawn at random. It gave no result on 2 more. Our DFT code's whole resistance differed from SIESTA's by a median 1.3%, and by at most 20%. In seven null tests, in which the guest was the host's own atom in a shaken supercell, the resistance came within 1.5% of the clean boundary's, and our margin for a real change is twice that. Without the refined run, what the guests add in the main method moved by a median 0.2% of the clean boundary's resistance, and by at most 3%, in 51 cells of 19 cases. A null test at copper's coherent twin was then 3.6% off, so without that run the margin is 7% at a boundary that reflects under a tenth.", "lab_check": "We found no usable measurement of what a known amount of an impurity adds to a boundary's resistance. On elemental metals' clean boundaries this method missed its lab check, as in earlier studies, since real polycrystals resisted up to several times as much.", "doubts": ["Some of these results are doubtful; see the notes after them."], "the_dilute_site": {"about": "In r²SCAN, PBEsol and RPBE, on r²SCAN's structures, scaled to each method's lattice, at a fixed length and at 0 K. A negative energy favours the boundary over the guest's lowest site in the bulk. In 20 tests, twice the area moved such an energy by about 0.04 eV on average (3 to 6% of the mean size), and by 0.2 eV at most. The lab check above isn't of these energies.", "sort": "in place of Cu", "distance_from_the_boundary's_plane_A": 0.38, "segregation_energy_eV": {"r²SCAN": -0.65, "PBEsol": -0.59, "RPBE": -0.54}}, "by_coverage": [{"guests_per_nm2": 1.0, "guests'_spacing_along_their_rows_and_between_those_A": [7.6, 13.2], "doubts": ["Some of these results are doubtful; see the notes after them."], "results": {"r²SCAN": {"specific_resistance_fOhm_m2": 0.273, "conductance_per_fOhm_m2": 0.8596, "perfect_crystal's_ballistic_conductance_per_fOhm_m2": {"lower grain": 1.12, "upper grain": 1.13}, "percent_of_channels_reflected": {"lower grain": 23.0, "upper grain": 23.9}, "percent_that_must_reflect_for_want_of_a_channel_at_the_same_wavevector_of_this_cell": {"lower grain": 4.0, "upper grain": 5.0}, "program's_estimate_of_the_k_sum's_error_in_the_conductance_percent": 0.5}, "PBEsol": {"specific_resistance_fOhm_m2": 0.27, "conductance_per_fOhm_m2": 0.8623, "perfect_crystal's_ballistic_conductance_per_fOhm_m2": {"lower grain": 1.12, "upper grain": 1.13}, "percent_of_channels_reflected": {"lower grain": 22.7, "upper grain": 23.9}, "percent_that_must_reflect_for_want_of_a_channel_at_the_same_wavevector_of_this_cell": {"lower grain": 4.0, "upper grain": 5.0}, "program's_estimate_of_the_k_sum's_error_in_the_conductance_percent": 0.4}, "LAK": {"specific_resistance_fOhm_m2": 0.28, "conductance_per_fOhm_m2": 0.8534, "perfect_crystal's_ballistic_conductance_per_fOhm_m2": {"lower grain": 1.12, "upper grain": 1.13}, "percent_of_channels_reflected": {"lower grain": 23.5, "upper grain": 24.2}, "percent_that_must_reflect_for_want_of_a_channel_at_the_same_wavevector_of_this_cell": {"lower grain": 4.0, "upper grain": 5.0}, "program's_estimate_of_the_k_sum's_error_in_the_conductance_percent": 0.4}}, "clean_boundary's_specific_resistance_fOhm_m2": {"r²SCAN": 0.143, "PBEsol": 0.144, "LAK": 0.146}, "added_resistance_fOhm_m2": {"r²SCAN": 0.13, "PBEsol": 0.126, "LAK": 0.134}, "added_as_percent_of_the_clean": {"r²SCAN": 91, "PBEsol": 88, "LAK": 92}, "agreement": "All 3 methods with a value have it raise the resistance, by 88% to 92%.", "in_r²SCAN": {"guest's_neighbours_within_1.25_times_its_shortest_bonds_A": {"Cu": [2.36, 2.36, 2.41, 2.41, 2.41, 2.41, 2.58, 2.58, 2.69, 2.76]}, "widening_over_the_clean_boundary_A": 0.05, "grains'_slide_from_the_start_A": 0.03, "largest_change_in_a_distance_under_3.5_A_from_the_start_A": 0.06, "guest's_Bader_charge_e": -0.77}, "notes_on_the_results": {"doubts": ["In r²SCAN and PBEsol and LAK this cell or the clean one lacks the second, refined self-consistent run, so their difference is less sure."]}}, {"guests_per_nm2": 3.01, "guests'_spacing_along_their_rows_and_between_those_A": [2.5, 13.1], "doubts": ["Some of these results are doubtful; see the notes after them."], "results": {"r²SCAN": {"specific_resistance_fOhm_m2": 0.372, "conductance_per_fOhm_m2": 0.7919, "perfect_crystal's_ballistic_conductance_per_fOhm_m2": {"lower grain": 1.11, "upper grain": 1.13}, "percent_of_channels_reflected": {"lower grain": 29.0, "upper grain": 29.9}, "percent_that_must_reflect_for_want_of_a_channel_at_the_same_wavevector_of_this_cell": {"lower grain": 4.0, "upper grain": 6.0}, "program's_estimate_of_the_k_sum's_error_in_the_conductance_percent": 0.3}, "PBEsol": {"specific_resistance_fOhm_m2": 0.361, "conductance_per_fOhm_m2": 0.7989, "perfect_crystal's_ballistic_conductance_per_fOhm_m2": {"lower grain": 1.11, "upper grain": 1.13}, "percent_of_channels_reflected": {"lower grain": 28.3, "upper grain": 29.5}, "percent_that_must_reflect_for_want_of_a_channel_at_the_same_wavevector_of_this_cell": {"lower grain": 4.0, "upper grain": 6.0}, "program's_estimate_of_the_k_sum's_error_in_the_conductance_percent": 0.3}, "LAK": {"specific_resistance_fOhm_m2": 0.383, "conductance_per_fOhm_m2": 0.7842, "perfect_crystal's_ballistic_conductance_per_fOhm_m2": {"lower grain": 1.11, "upper grain": 1.13}, "percent_of_channels_reflected": {"lower grain": 29.6, "upper grain": 30.4}, "percent_that_must_reflect_for_want_of_a_channel_at_the_same_wavevector_of_this_cell": {"lower grain": 4.0, "upper grain": 6.0}, "program's_estimate_of_the_k_sum's_error_in_the_conductance_percent": 0.3}}, "clean_boundary's_specific_resistance_fOhm_m2": {"r²SCAN": 0.143, "PBEsol": 0.144, "LAK": 0.146}, "added_resistance_fOhm_m2": {"r²SCAN": 0.229, "PBEsol": 0.218, "LAK": 0.237}, "added_as_percent_of_the_clean": {"r²SCAN": 161, "PBEsol": 151, "LAK": 163}, "agreement": "All 3 methods with a value have it raise the resistance, by 151% to 163%.", "in_r²SCAN": {"guest's_neighbours_within_1.25_times_its_shortest_bonds_A": {"Cu": [2.41, 2.41, 2.42, 2.43, 2.51, 2.55, 2.55, 2.57], "S": [2.53, 2.53]}, "widening_over_the_clean_boundary_A": 0.12, "grains'_slide_from_the_start_A": 0.04, "largest_change_in_a_distance_under_3.5_A_from_the_start_A": 0.27, "guest's_Bader_charge_e": -0.62}, "notes_on_the_results": {"doubts": ["In r²SCAN and PBEsol and LAK this cell or the clean one lacks the second, refined self-consistent run, so their difference is less sure."]}}], "the_boundary": {"about": "In r²SCAN, for the clean boundary in the periodic bicrystal. A bond joins atoms within 3.05 Å. An atom is disturbed if its neighbours lie, as a root mean square, over a tenth of the shortest bond from their places in either grain. The grains are distorted even in their middles, so the bicrystal's two boundaries interact. ", "lattice_constants_A": [3.576, 3.576, 3.576], "energy_J_m2": 0.731, "excess_volume_A3_per_A2": 0.14, "repeat's_area_A2": 33.2, "the_boundary's_plane_is": "no mirror or glide plane", "disturbed_atoms_per_nm2": 48.2, "net_bonds_missing_per_nm2": 6.0, "shortest_distances_A": {"bicrystal": {"Cu–Cu": 2.4}, "bulk": {"Cu–Cu": 2.53}}}, "structure_at_3.01_guests_per_nm2": {"guest's_place_among_the_atoms_between_counted_from_0": 36, "repeat_in_the_plane_A": [[2.5284, 0.0, 0.0], [0.0, 13.1378, 0.0]], "lower_crystal": {"fills_the_heights_below_A": -0.337, "vectors_A": [[-2.5284, 0.0, 0.0], [1.2642, -2.1896, 0.0], [1.2642, -0.7299, 2.0644]], "atoms_A": [["Cu", 1.899, 4.74, 4.824]]}, "atoms_between_A": [["Cu", 1.9, 6.196, 0.699], ["Cu", 0.635, 4.011, 0.699], ["Cu", 1.9, 1.824, 0.691], ["Cu", 0.636, 12.771, 0.687], ["Cu", 1.9, 10.579, 0.687], ["Cu", 0.635, 8.386, 0.69], ["Cu", 0.636, 5.47, 2.774], ["Cu", 1.9, 3.287, 2.767], ["Cu", 0.636, 1.102, 2.749], ["Cu", 1.9, 12.048, 2.743], ["Cu", 0.636, 9.854, 2.746], ["Cu", 1.9, 7.661, 2.756], ["Cu", 1.9, 4.735, 4.852], ["Cu", 0.636, 2.56, 4.832], ["Cu", 1.9, 0.378, 4.8], ["Cu", 0.636, 11.318, 4.799], ["Cu", 1.9, 9.125, 4.806], ["Cu", 0.636, 6.933, 4.823], ["Cu", 0.636, 12.789, 6.839], ["Cu", 1.9, 10.591, 6.861], ["Cu", 0.636, 8.404, 6.869], ["Cu", 1.9, 1.84, 6.89], ["Cu", 1.9, 6.201, 6.885], ["Cu", 0.636, 3.998, 6.948], ["Cu", 1.9, 12.082, 8.878], ["Cu", 0.636, 1.123, 8.917], ["Cu", 0.636, 9.861, 8.934], ["Cu", 1.9, 7.68, 8.916], ["Cu", 0.636, 5.474, 8.944], ["Cu", 1.9, 3.247, 9.085], ["Cu", 0.636, 11.359, 10.878], ["Cu", 1.9, 0.51, 10.919], ["Cu", 0.636, 7.003, 10.961], ["Cu", 1.9, 9.17, 11.041], ["Cu", 1.9, 4.762, 10.986], ["Cu", 0.635, 2.647, 11.474], ["S", 1.9, 11.938, 12.844], ["Cu", 0.636, 5.546, 12.91], ["Cu", 1.9, 7.773, 13.049], ["Cu", 1.899, 1.274, 13.258], ["Cu", 0.636, 9.9, 13.706], ["Cu", 1.9, 3.619, 13.813], ["Cu", 0.635, 12.673, 14.779], ["Cu", 1.9, 6.081, 14.888], ["Cu", 0.635, 1.961, 15.342], ["Cu", 1.9, 8.501, 15.402], ["Cu", 0.636, 4.312, 16.034], ["Cu", 1.899, 10.878, 16.026], ["Cu", 1.899, 0.233, 16.775], ["Cu", 0.636, 6.819, 16.85], ["Cu", 1.9, 2.647, 17.443], ["Cu", 0.636, 9.23, 17.474], ["Cu", 1.9, 5.071, 18.121], ["Cu", 0.635, 11.65, 18.111], ["Cu", 0.635, 0.951, 18.829], ["Cu", 1.9, 7.53, 18.874], ["Cu", 0.635, 3.382, 19.512], ["Cu", 1.9, 9.965, 19.528], ["Cu", 0.636, 5.81, 20.199], ["Cu", 1.899, 12.387, 20.192], ["Cu", 0.635, 8.261, 20.912], ["Cu", 1.899, 1.684, 20.89], ["Cu", 0.635, 10.693, 21.587], ["Cu", 1.9, 4.115, 21.576], ["Cu", 0.635, -0.015, 22.263], ["Cu", 1.899, 6.551, 22.266], ["Cu", 0.635, 2.418, 22.954], ["Cu", 1.899, 8.99, 22.963], ["Cu", 0.635, 4.852, 23.639], ["Cu", 1.899, 11.426, 23.645], ["Cu", 0.635, 7.285, 24.332], ["Cu", 1.899, 0.719, 24.33]], "upper_crystal": {"fills_the_heights_above_A": 24.673, "vectors_A": [[2.5284, 0.0, 0.0], [1.2642, 6.5689, 0.0], [0.0, 2.4329, 0.6881]], "atoms_A": [["Cu", 0.635, 14.101, 18.824]]}}, "notes_on_the_results": {"doubts": ["A lower candidate was set aside, since its grains had distorted to their middles or its relaxation hadn't ended."]}, "run_times": ["r²SCAN relaxation between two leads, in our DFT code (110 atoms): 19 s on one H200.", "r²SCAN relaxation of a bicrystal and its third vector, in our DFT code, 2 runs (216 atoms): 43 to 284 s each on 32 vCPUs (AMD EPYC, Intel Xeon).", "r²SCAN relaxation between two leads, in our DFT code, 2 runs (110 to 330 atoms): 21 to 40 s each on one H100.", "r²SCAN transmission in our DFT code, 3 runs (158 to 474 atoms): 115 to 763 s each on one H100.", "PBEsol transmission in our DFT code, 3 runs (158 to 474 atoms): 118 to 444 s each on one H100.", "LAK transmission in our DFT code, 3 runs (158 to 474 atoms): 153 to 718 s each on one H100.", "r²SCAN relaxation of a bicrystal and its third vector, in our DFT code, 2 runs (72 atoms): 71 to 119 s each on 16 vCPUs (AMD EPYC, Intel Xeon)."]}